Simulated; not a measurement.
{"material": "amorphous Ga₈₇Sn₁₃ oxide", "family": "amorphous oxide semiconductors", "design": {"base": "Ga", "second": "Sn", "second_percent": 13, "third": null, "third_percent": 0, "fourth": null, "fourth_percent": 0}, "nominal_atomic_percent": {"Ga": 33.92, "O": 61.01, "Sn": 5.07}, "method": "One cell of this glass, which learned potentials quenched from the melt and DFT then relaxed. One cell's values scatter about the glass's. Springs kept the hot anions from pairing. So fast a quench leaves more disorder than a real glass has, and the composition may really crystallise or unmix. VASP then calculated the cells in r²SCAN+rVV10 at one k-point, without spin. A cell counts as relaxed if no force is over 0.15 eV/Å. A learned potential proposes how the ions follow a strain or a field, and directions in which it slides are pinned. That can leave one cell's modulus a fifth too high. The moduli are Voigt's averages, an upper bound. Neighbours are counted within 1.32 times the cation's usual distance to its three nearest anions, and their means are over the cations. The mean bond length averages each kind of bond's median. The formation energy is from the elements' crystals and molecules, whose runs had their own cutoff and k-meshes, with no correction. The electrons' responses are plain r²SCAN's. The spectrum is of independent electrons on a finer mesh, with the empty bands raised by HSE06's shift. Tauc's line is fitted where α is 30,000 to 200,000 per cm, and no gap is given where it ends well below the cells' lowest transitions. The index is at 633 nm, from ε∞ in a finite field, with that spectrum's dispersion.", "check_against_measurements": {"summary": "Against measurements on dense films and bulk glasses of oxides and oxynitrides, this method's mean error, and its root-mean-square error in a change, were: density 1% low and 5% (45 cases); Young's modulus 18% low and 21% (29 cases); index 1% high and 3% (34 cases); dielectric constant κ 3% low and 37% (76 cases); Tauc gap 13% low and 23% (31 cases, and 1 with no value). Over amorphous materials of all sorts, they were 1% high and 2% for 50 bond lengths, and 1% high and 13% for 53 coordination numbers. No formation energy or thermal conductivity was compared.", "properties": {"density": {"bar": "met", "least_change_taken_as_resolved": "12%"}, "Young's modulus": {"bar": "missed, with an error in a change of 21% (23% among films), against a bar of 11% and 64% for predicting no change", "least_change_taken_as_resolved": "26%"}, "refractive index": {"bar": "missed, with an error in a change of 4.1% among films, against a bar of 3.5% and 19% for predicting no change", "least_change_taken_as_resolved": "7%"}, "dielectric constant κ": {"bar": "missed, with an error in a change of 37% (45% among films), against a bar of 15% and 90% for predicting no change", "least_change_taken_as_resolved": "57%"}, "mean bond length": {"bar": "missed, with an error in a change of 2.7% among films, against a bar of 2% and 22% for predicting no change", "least_change_taken_as_resolved": "4%"}, "mean coordination number": {"bar": "missed, with an error in a change of 13% (15% among films), against a bar of 10% and 69% for predicting no change", "least_change_taken_as_resolved": "17%"}}}, "atoms_in_the_cell": {"Ga": 34, "O": 61, "Sn": 5}, "density_g_per_cm3": 5.429, "youngs_modulus_gpa": 125.536, "mean_coordination": 4.795, "mean_bond_length_angstrom": 1.924, "formation_energy_ev_per_atom": -1.972, "static_dielectric_constant": 10.355, "refractive_index": 1.906, "bulk_modulus_gpa": 107.495, "shear_modulus_gpa": 48.085, "electronic_dielectric_constant": 3.522, "hse06_gap_between_levels_at_gamma_ev": 3.541, "failures": [], "structure_from_the_learned_potential": {"cubic_cell_side_angstrom": 10.654, "positions_angstrom": {"Ga": [[2.596, 10.123, 0.74], [7.916, 2.673, 6.686], [5.519, 7.524, 3.486], [10.084, 7.407, 9.589], [8.699, 5.583, 3.68], [10.63, 0.093, 2.581], [7.418, 0.019, 8.736], [2.856, 7.841, 3.06], [1.85, 2.576, 2.314], [8.639, 0.118, 5.716], [3.628, 6.776, 5.989], [8.847, 7.457, 6.28], [5.73, 1.939, 4.87], [9.992, 3.284, 8.733], [7.958, 0.936, 1.05], [5.098, 5.164, 0.121], [1.932, 2.376, 8.128], [3.979, 2.058, 10.487], [10.151, 0.062, 8.952], [6.138, 8.683, 6.786], [0.399, 7.684, 1.973], [0.78, 6.175, 4.662], [1.169, 5.267, 7.508], [6.383, 5.398, 6.21], [4.731, 1.023, 7.559], [6.751, 3.372, 2.154], [0.081, 3.121, 5.271], [5.416, 10.644, 2.244], [3.633, 7.606, 10.491], [2.701, 1.968, 4.984], [4.177, 9.758, 4.94], [4.505, 4.576, 3.59], [9.555, 3.362, 1.312], [6.869, 3.286, 9.404]], "O": [[2.739, 8.181, 5.004], [4.317, 2.095, 6.087], [3.237, 5.783, 10.645], [8.347, 2.584, 8.489], [0.44, 6.645, 0.381], [5.345, 4.5, 1.824], [8.377, 4.223, 2.513], [1.629, 2.657, 6.347], [6.795, 5.158, 9.784], [7.016, 6.959, 2.75], [9.286, 2.109, 5.656], [9.498, 7.041, 2.856], [8.429, 7.527, 10.59], [1.877, 4.133, 8.818], [10.178, 4.15, 10.305], [5.086, 3.395, 9.982], [0.376, 1.692, 8.893], [7.93, 6.056, 5.329], [3.079, 9.249, 9.697], [4.496, 9.013, 2.912], [2.605, 0.115, 4.861], [0.284, 9.139, 9.463], [10.312, 4.246, 7.198], [6.614, 9.034, 8.604], [2.579, 8.315, 1.243], [4.777, 10.022, 6.751], [0.869, 6.823, 8.432], [3.463, 7.447, 7.69], [2.644, 3.045, 0.643], [6.127, 3.509, 4.042], [2.028, 5.652, 5.93], [9.498, 1.497, 1.943], [10.571, 7.622, 5.552], [5.19, 0.421, 4.032], [6.11, 1.291, 8.751], [9.921, 9.259, 1.565], [1.103, 9.917, 7.044], [5.397, 7.142, 10.557], [9.954, 10.364, 4.449], [5.222, 8.072, 5.233], [7.806, 2.859, 0.429], [7.068, 9.867, 1.645], [8.832, 7.122, 8.123], [4.182, 0.479, 0.854], [4.11, 6.401, 3.131], [10.271, 4.777, 4.513], [3.291, 3.125, 3.561], [1.486, 6.542, 3.031], [6.192, 6.839, 7.365], [8.914, 10.644, 7.575], [6.449, 1.557, 2.008], [7.809, 8.966, 5.858], [8.612, 0.187, 10.125], [6.641, 3.863, 7.101], [1.487, 0.695, 1.56], [7.027, 1.152, 5.963], [0.977, 2.06, 3.92], [0.633, 3.954, 1.875], [3.338, 1.428, 8.784], [1.2, 9.143, 3.141], [4.727, 5.372, 5.405]], "Sn": [[1.463, 4.782, 0.171], [1.008, 9.44, 5.116], [8.198, 8.232, 1.786], [1.905, 8.564, 8.207], [7.005, 7.081, 9.209]]}}, "structure_relaxed_by_dft": {"cubic_cell_side_angstrom": 10.641, "positions_angstrom": {"Ga": [[2.587, 10.124, 0.719], [7.902, 2.657, 6.68], [5.524, 7.506, 3.472], [10.075, 7.389, 9.572], [8.675, 5.594, 3.67], [10.62, 0.111, 2.587], [7.416, 0.03, 8.726], [2.858, 7.841, 3.05], [1.851, 2.571, 2.304], [8.622, 0.116, 5.704], [3.631, 6.762, 5.989], [8.839, 7.451, 6.272], [5.719, 1.93, 4.869], [9.978, 3.276, 8.723], [7.951, 0.936, 1.048], [5.094, 5.167, 0.12], [1.932, 2.376, 8.125], [3.988, 2.059, 10.474], [10.15, 0.057, 8.947], [6.129, 8.673, 6.79], [0.424, 7.692, 1.949], [0.778, 6.171, 4.638], [1.163, 5.255, 7.481], [6.377, 5.383, 6.222], [4.722, 1.022, 7.559], [6.749, 3.368, 2.145], [0.067, 3.122, 5.263], [5.408, 10.622, 2.243], [3.632, 7.607, 10.472], [2.688, 1.969, 4.978], [4.165, 9.738, 4.951], [4.507, 4.568, 3.589], [9.543, 3.373, 1.304], [6.852, 3.291, 9.366]], "O": [[2.733, 8.173, 5.008], [4.303, 2.097, 6.087], [3.234, 5.784, 10.631], [8.343, 2.547, 8.479], [0.45, 6.634, 0.369], [5.333, 4.49, 1.822], [8.365, 4.235, 2.501], [1.614, 2.656, 6.344], [6.808, 5.162, 9.777], [7.033, 6.929, 2.753], [9.255, 2.095, 5.617], [9.513, 7.05, 2.866], [8.426, 7.52, 10.586], [1.871, 4.137, 8.808], [10.162, 4.161, 10.287], [5.068, 3.413, 9.95], [0.384, 1.688, 8.904], [7.915, 6.048, 5.334], [3.088, 9.254, 9.669], [4.491, 8.989, 2.88], [2.594, 0.114, 4.868], [0.299, 9.12, 9.466], [10.28, 4.236, 7.175], [6.608, 9.028, 8.611], [2.548, 8.312, 1.225], [4.751, 9.998, 6.766], [0.857, 6.819, 8.392], [3.46, 7.434, 7.694], [2.648, 3.05, 0.638], [6.136, 3.508, 4.052], [2.033, 5.633, 5.905], [9.484, 1.509, 1.949], [10.568, 7.622, 5.55], [5.186, 0.403, 4.038], [6.094, 1.298, 8.765], [9.921, 9.264, 1.554], [1.1, 9.92, 7.044], [5.402, 7.151, 10.562], [9.939, 10.347, 4.436], [5.222, 8.057, 5.223], [7.789, 2.853, 0.417], [7.071, 9.844, 1.67], [8.819, 7.115, 8.115], [4.181, 0.479, 0.851], [4.106, 6.387, 3.126], [10.246, 4.777, 4.502], [3.294, 3.113, 3.553], [1.5, 6.527, 3.012], [6.171, 6.828, 7.372], [8.917, 10.615, 7.564], [6.436, 1.551, 2.021], [7.794, 8.957, 5.842], [8.613, 0.17, 10.121], [6.625, 3.848, 7.13], [1.486, 0.708, 1.555], [6.995, 1.131, 5.986], [0.965, 2.052, 3.911], [0.636, 3.959, 1.876], [3.328, 1.412, 8.784], [1.209, 9.139, 3.14], [4.725, 5.354, 5.403]], "Sn": [[1.465, 4.778, 0.17], [1.003, 9.434, 5.115], [8.209, 8.222, 1.791], [1.903, 8.555, 8.196], [6.999, 7.081, 9.209]]}}, "run_times": ["melt and quench on the learned potential PET-MAD-S 1.6 (with VASP's single points, to correct its pressure), 5 runs (100 atoms): 2,048 to 2,510 s each on 16 vCPUs (AMD EPYC, Intel Xeon).", "r²SCAN+rVV10 relaxation in VASP, 6 runs (100 atoms): 845 to 2,020 s each on 16 vCPUs (AMD EPYC, Intel Xeon).", "r²SCAN response to a field in VASP, 4 runs (100 atoms): 1,281 to 2,639 s each on 16 vCPUs (AMD EPYC, Intel Xeon).", "r²SCAN+rVV10 force constants in VASP, 4 runs (100 atoms): 1,222 to 1,930 s each on 16 vCPUs (AMD EPYC, Intel Xeon).", "r²SCAN+rVV10 elastic constants in VASP, 6 runs (100 atoms): 2,298 to 2,984 s each on 16 vCPUs (AMD EPYC).", "HSE06 levels in VASP, 4 runs (100 atoms): 233 to 271 s each on 16 vCPUs (AMD EPYC, Intel Xeon).", "r²SCAN optical spectrum in VASP, 4 runs (100 atoms): 1,878 to 2,565 s each on 16 vCPUs (AMD EPYC).", "melt and quench on the learned potential PET-MAD-S 1.6 (100 atoms): 1,802 s on 16 vCPUs (Intel Xeon)."]}